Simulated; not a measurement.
{"reaction": "SiH3(nBu) → SiH4 + C4H8", "what": "β-Hydride elimination from nBu in butylsilane, in the gas", "ligands": {"nBu": "butyl"}, "about": "Each species is calculated as one uncharged molecule in vacuum, in its lowest form found, whatever its form in a real solid, liquid or vapour. Molecules are chosen to fill series, and some have never been made.", "series": ["β-Hydride elimination from X in SiH3X, in the gas", "β-Hydride elimination from nBu in Si(nBu)Z3, in the gas"], "method": {"program": "The DFT code, in Gaussian basis sets, with all electrons and scalar relativity (X2C).", "structures": "Shapes, conformers and spins were searched with the learned potential OrbMol-v2. The lowest few of each spin were then relaxed in PBE0-D3(BJ), which also gave the harmonic vibrations. That used x2c-TZVPPall on C and H, and the energies' basis on other atoms.", "energies": "Single points on those structures, each with a search for lower electronic states, in x2c-TZVPPall (quadruple zeta from K on) with added diffuse functions, and with no counterpoise correction. Open shells are unrestricted, and so is a singlet where that lowers it. Each species has the spin that is lowest in ωB97M-V, which is the main method. ωB97M(2) is a double hybrid.", "CCSD(T)": "On restricted Hartree–Fock orbitals, in x2c-TZVPPall, plus MP2's change on going to x2c-QZVPPall with added diffuse functions. Hf to Hg instead have cc-pwCVTZ-PP and cc-pwCVQZ-PP, with core potentials. The valence is correlated, with any shells just under it, and the rest is frozen. It isn't extrapolated to a complete basis.", "thermal_terms": "An ideal gas at 1 bar, of rigid rotors with PBE0-D3(BJ)'s unscaled harmonic vibrations. The entropy of modes under about 100 cm⁻¹ is damped by Grimme's formula. Only one conformer counts, so entropies and free energies of floppy molecules are rough. All the methods share these terms, and the spin–orbit shift.", "charges_and_bond_orders": "Intrinsic charges and spin populations come from the DFT code's own form of intrinsic atomic orbitals, and bond orders are Wiberg–Mayer indices in similar orbitals.", "spin_orbit_coupling": "Only degenerate radicals' first-order lowering is counted, from their PBE0 orbitals, or for a free atom from the DFT code's built-in PBE atom."}, "check_against_measurements": "This kind of step is unchecked, as the check had no such case. On 16 measured enthalpies of reductive elimination (of H2, CH4, SiH4 or a halogen, mostly from groups 13 and 14), ωB97M-V is off by a mean of 11 kJ/mol (3.7%), and passes the marks that were set beforehand.", "check_of_the_search": "Of 139 random reactions that were searched again, with 2.5 times the effort and other random starts, 0 of 263 species and 2 of 32 saddles came out over 4 kJ/mol lower. The largest fall in a barrier was 41 kJ/mol (13%). The reaction enthalpies moved by a mean of 0.1 kJ/mol (0.04%). That leaves out 1 whose repeat hadn't ended.", "products_less_reactants": {"enthalpy_at_298_K_kJ_per_mol": {"ωB97M-V": 114.7, "PBE0-D3(BJ)": 126.0, "r²SCAN-D4": 116.9, "ωB97M(2)": 115.3, "CCSD(T)": 110.5}, "agreement": "The 5 values agree on its sign. They span 15 kJ/mol, or 14% of ωB97M-V's.", "its_parts_kJ_per_mol": {"ωB97M-V electronic energy": 130.5, "spin–orbit shift": 0.0, "PBE0-D3(BJ) zero-point energy": -18.8, "heating to 298 K": 2.9}, "PBE0-D3(BJ)_entropy_at_298_K_J_per_mol_K": 139, "ωB97M-V_Gibbs_energy_at_1_bar_kJ_per_mol": {"298 K": 73, "500 K": 44, "700 K": 14}, "D3(BJ)_dispersion's_part_of_PBE0's_value_kJ_per_mol": 7.9}, "barrier": {"path": "One step, in the reactant's spin, in which a hydrogen moves from the ligand's β carbon to the centre, through a four-membered ring. No other mechanism was searched, and one may be faster.", "search": "It's the lowest found in 24 tries with the learned potential OrbMol-v2, refined in PBE0-D3(BJ). Only the potential's own saddle, which lies close by, was followed downhill to both sides.", "check_against_measurements": "This reaction counts as unchecked, as the check had too few cases like it. A check on 9 measured activation energies (of β-hydride elimination from alkyls of B, Al and Ga, and of the decay of SiH4, Si2H6 and GeH4) missed its marks, as only 5 gave a saddle in PBE0. With ωB97M-V added for such saddles, 9 of the same cases give one, and ωB97M-V is off by a mean of 10 kJ/mol (6.3%), and most on Si2H6, whose saddle lies under its products. Its changes between like molecules are 83% off, and too few are clear for a verdict.", "from_the_separate_reactants_to_the_saddle_without_tunnelling": {"enthalpy_at_298_K_kJ_per_mol": {"ωB97M-V": 309.0, "PBE0-D3(BJ)": 297.8, "r²SCAN-D4": 289.2, "ωB97M(2)": 318.0, "CCSD(T)": 315.9}, "agreement": "The 5 values agree on its sign. They span 29 kJ/mol, or 9% of ωB97M-V's.", "its_parts_kJ_per_mol": {"ωB97M-V electronic energy": 323.8, "spin–orbit shift": 0.0, "PBE0-D3(BJ) zero-point energy": -12.7, "heating to 298 K": -2.1}, "PBE0-D3(BJ)_entropy_at_298_K_J_per_mol_K": -12, "ωB97M-V_Gibbs_energy_at_1_bar_kJ_per_mol": {"298 K": 313, "500 K": 314, "700 K": 316}, "D3(BJ)_dispersion's_part_of_PBE0's_value_kJ_per_mol": -3.4}, "saddle_in_PBE0-D3(BJ)": {"imaginary_wavenumber_cm⁻¹": 937, "breaking": [{"bond": "C–H", "length_Å": 1.712, "order": 0.26}, {"bond": "Si–C", "length_Å": 2.119, "order": 0.58}], "forming": [{"bond": "Si–H", "length_Å": 1.585, "order": 0.66}], "moving_hydrogen's_intrinsic_charge_e": -0.05, "centre's_intrinsic_charge_e": 0.53, "atoms_Å": "Si 0.000 0.000 0.000; H -0.583 1.247 -0.629; H 0.839 -1.026 0.712; H -0.912 -0.984 -0.710; C 0.078 3.256 2.465; C 0.763 2.946 1.149; C 1.371 1.588 1.068; C 1.824 1.068 -0.155; H 0.774 3.172 3.303; H -0.748 2.565 2.646; H -0.326 4.269 2.469; H 1.554 3.676 0.946; H 0.061 3.037 0.309; H -0.100 0.768 1.383; H 1.747 1.144 1.986; H 1.763 1.705 -1.029; H 2.624 0.342 -0.157"}}, "rates": {"method": "Transition-state theory for this one path, with no tunnelling or recrossing. It's capped where the step or its reverse would outrun the collisions of hard spheres 5 Å across. It's the forward rate alone, in the high-pressure limit, so a small molecule at a reactor's pressure can be far slower, and a surface far faster. The rates aren't checked against measurements, and an error of 10 kJ/mol changes one 8-fold at 300 °C. The methods share their entropies, whose error can be tenfold too, and isn't in the spread.", "200 °C": {"log10_of_the_rate_per_s": {"ωB97M-V": -21.7, "PBE0-D3(BJ)": -20.4, "r²SCAN-D4": -19.5, "ωB97M(2)": -22.7, "CCSD(T)": -22.4}, "spread_across_methods_in_powers_of_ten": 3.2, "in_ωB97M-V": {"set_by": "the saddle", "ΔH_kJ_per_mol": 308, "log10_of_the_prefactor_of_exp(−ΔH/RT)_per_s": 12.4}}, "300 °C": {"log10_of_the_rate_per_s": {"ωB97M-V": -15.6, "PBE0-D3(BJ)": -14.6, "r²SCAN-D4": -13.8, "ωB97M(2)": -16.4, "CCSD(T)": -16.2}, "spread_across_methods_in_powers_of_ten": 2.6, "in_ωB97M-V": {"set_by": "the saddle", "ΔH_kJ_per_mol": 308, "log10_of_the_prefactor_of_exp(−ΔH/RT)_per_s": 12.5}}, "400 °C": {"log10_of_the_rate_per_s": {"ωB97M-V": -11.3, "PBE0-D3(BJ)": -10.5, "r²SCAN-D4": -9.8, "ωB97M(2)": -12.0, "CCSD(T)": -11.9}, "spread_across_methods_in_powers_of_ten": 2.2, "in_ωB97M-V": {"set_by": "the saddle", "ΔH_kJ_per_mol": 308, "log10_of_the_prefactor_of_exp(−ΔH/RT)_per_s": 12.6}}}, "species": [{"species": "SiH3(nBu)", "name": "butylsilane", "formula": "C4H12Si", "spin": "singlet", "starts_relaxed": {"by the learned potential": 32, "by DFT, until clearly higher": 3}, "in_PBE0-D3(BJ)": {"bonds_to_the_centre": [{"ligand": "H", "count": 3, "distances_Å": {"Si–H": 1.489}, "bond_order": 0.96, "relaxed_force_constant_N_per_m": 278, "ligand's_intrinsic_charge_e": -0.13}, {"ligand": "nBu", "count": 1, "distances_Å": {"Si–C": 1.875}, "bond_order": 0.93, "relaxed_force_constant_N_per_m": 281, "ligand's_intrinsic_charge_e": -0.25}], "angles_degrees": {"C–Si–H": [110, 111], "H–Si–H": [108]}, "centre's_charge_e": {"intrinsic": 0.64, "Bader": 2.71}, "dipole_moment_D": 0.98, "highest_filled_level_eV": -8.36, "orbital_gap_eV": 8.18, "zero_point_energy_kJ_per_mol": 385.5, "entropy_at_298_K_J_per_mol_K": 358, "strongest_harmonic_infrared_bands_[cm⁻¹,km/mol]": [[927, 243], [947, 77], [2207, 331], [3042, 48], [3116, 83]], "atoms_Å": "Si 0.000 0.000 0.000; H -1.295 -0.734 -0.005; H 0.737 -0.377 1.237; H 0.796 -0.446 -1.175; C -2.160 4.372 2.277; C -1.350 3.868 1.095; C -1.111 2.367 1.138; C -0.298 1.850 -0.045; H -1.655 4.156 3.221; H -3.142 3.894 2.313; H -2.319 5.451 2.225; H -0.383 4.382 1.062; H -1.860 4.122 0.160; H -2.078 1.852 1.174; H -0.603 2.112 2.075; H -0.803 2.096 -0.986; H 0.674 2.356 -0.084"}}, {"species": "SiH4", "name": "silane", "formula": "H4Si", "spin": "singlet", "starts_relaxed": {"by the learned potential": 16, "by DFT, until clearly higher": 3}, "in_PBE0-D3(BJ)": {"bonds_to_the_centre": [{"ligand": "H", "count": 4, "distances_Å": {"Si–H": 1.484}, "bond_order": 0.98, "relaxed_force_constant_N_per_m": 286, "ligand's_intrinsic_charge_e": -0.11}], "angles_degrees": {"H–Si–H": [109]}, "centre's_charge_e": {"intrinsic": 0.46, "Bader": 2.68}, "dipole_moment_D": 0.0, "highest_filled_level_eV": -9.85, "orbital_gap_eV": 9.75, "zero_point_energy_kJ_per_mol": 81.3, "entropy_at_298_K_J_per_mol_K": 205, "strongest_harmonic_infrared_bands_[cm⁻¹,km/mol]": [[904, 364], [2238, 315]], "atoms_Å": "Si 0.000 0.000 0.000; H -0.189 -1.051 -1.030; H -1.316 0.583 0.359; H 0.622 -0.597 1.207; H 0.883 1.065 -0.537"}}, {"species": "C4H8", "name": "1-butene", "formula": "C4H8", "smiles": "C=CCC", "spin": "singlet"}], "run_times": ["search over shapes, conformers and spins, with the learned potential OrbMol-v2, 3 runs (5 to 17 atoms): 9 to 37 s each on 4 vCPUs (AMD EPYC).", "PBE0-D3(BJ) relaxations and vibrations, in the DFT code (17 atoms): 88 s on 8 vCPUs (AMD EPYC).", "single points in four functionals, with PBE0's charges and bond orders, in the DFT code, 2 runs (17 atoms): 48 to 62 s each on 8 vCPUs (AMD EPYC).", "PBE0-D3(BJ) relaxations and vibrations, in the DFT code, 2 runs (5 to 12 atoms): 13 to 38 s each on 4 vCPUs (AMD EPYC).", "single points in four functionals, with PBE0's charges and bond orders, in the DFT code, 2 runs (5 to 12 atoms): 12 to 33 s each on 4 vCPUs (AMD EPYC).", "CCSD(T) in a triple-zeta basis, and MP2 in a quadruple-zeta one, in the DFT code, 2 runs (17 atoms): 53 to 72 s each on 16 vCPUs (AMD EPYC, Intel Xeon).", "CCSD(T) in a triple-zeta basis, and MP2 in a quadruple-zeta one, in the DFT code (5 atoms): 3 s on 4 vCPUs (AMD EPYC).", "CCSD(T) in a triple-zeta basis, and MP2 in a quadruple-zeta one, in the DFT code (12 atoms): 26 s on 8 vCPUs (AMD EPYC).", "search for the saddle point, with the learned potential OrbMol-v2 (17 atoms): 360 s on 4 vCPUs (AMD EPYC).", "PBE0-D3(BJ) saddle search and vibrations, in the DFT code (17 atoms): 60 s on 8 vCPUs (AMD EPYC)."]}